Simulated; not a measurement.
{"formula": "Hf2ZrSn", "space_group": "Cmcm", "property": "Bader charges", "method": {"name": "r²SCAN, with Bader's analysis of the density", "program": "our DFT code", "known_error": "In our tests on over 100 crystals, our DFT code's and VASP's mean charges of an element differed by 0.01 e in the median, and by about 0.3 e at most, in perchlorates, where our DFT code's match a calculation with all the electrons."}, "notes": ["Sites are numbered by element in the order of the structure's list, and are given only where an element's atoms differ by 0.05 e or more.", "A Bader charge is not an oxidation state: in a salt it's usually smaller, and in an alloy it also counts how the atoms share the space.", "Our own script averages the atoms' charges, and gives any maximum of the density on a bond between two like atoms of a non-metal or metalloid to those atoms.", "Electrons between the atoms, as in an electride, count as an atom's unless the density has a maximum there.", "The values leave out spin–orbit coupling."], "structure": {"cell": {"a": 4.213, "b": 20.634, "c": 4.2}, "sites": [["Hf", "4c", 0, 0.0535, 0.25], ["Hf", "4c", 0, 0.4445, 0.25], ["Zr", "4c", 0, 0.6937, 0.25], ["Sn", "4c", 0, 0.836, 0.25]], "relaxed_in": "r²SCAN", "starting_structure": "a calculated one from the Alexandria database"}, "values": {"mean_charges_e": {"Hf": 0.3, "Zr": 1.25, "Sn": -1.85}, "charges_of_unlike_sites_e": {"Hf1": 0.2, "Hf2": 0.39}, "mean_basin_volumes_Å3": {"Hf": 19.9, "Zr": 18.7, "Sn": 32.8}}, "ground_state": {"method": "r²SCAN", "program": "our DFT code", "energy_above_hull_meV_per_atom": 8, "magnetic_order": "none"}, "run_times": {"this_property": ["Our DFT code, r²SCAN single point with Bader charges (8 atoms, 480 k-points): 80 s on 4 vCPUs (AMD EPYC)."]}}